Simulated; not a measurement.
{"formula": "Al2O3", "space_group": "R-3c", "property": "an insulator's quasiparticle gap, as photoemission measures it", "method": {"name": "G₀W₀, starting from the crystal as relaxed in r²SCAN", "program": "dft", "settings": {"start": "PBE"}, "as_run": ["G₀W₀ from PBE, by the DFT code, on the structure that r²SCAN relaxed in the DFT code, with the screening's full dependence on frequency and without spin–orbit coupling or phonons."], "by_quantity": ["band gap, least direct gap: G₀W₀ from PBE"], "in_general": "One step of many-body perturbation theory corrects a starting functional's band edges for screened exchange and correlation. Excitons, phonons and spin–orbit coupling, which usually lower absorption edges, are left out. Started from r²SCAN it averaged 0.1 eV above 24 simple solids' measured gaps, and started from HSE06 0.3, scattering by 0.2. From r²SCAN, shallow filled d levels left gaps too narrow, by 1.4 eV in CuCl and 0.5 in ZnO, probably partly because our basis is incomplete. The DFT code calculates the quasiparticle levels. Our own scripts extrapolate them in plane waves and k-points, interpolate the corrections onto the crystal's denser bands, and for heavy atoms may estimate spin–orbit coupling from its effect in r²SCAN.", "caveats": ["One step of GW depends on its start. From PBE it usually leaves gaps too narrow, most with shallow filled d levels, or where it more than doubles PBE's gap."]}, "notes": ["G₀W₀ from PBE, by the DFT code, on the structure that r²SCAN relaxed in the DFT code, with the screening's full dependence on frequency and without spin–orbit coupling or phonons."], "structure": {"cell": {"a": 4.759, "c": 12.995}, "sites": [["Al", "12c", 0, 0, 0.1481], ["O", "18e", 0.3064, 0, 0.25]], "relaxed_in": "r²SCAN", "starting_structure": "a measured one from the Crystallography Open Database"}, "values": {"band_gap_by_G₀W₀_from_PBE_in_eV": 9.19, "least_direct_gap_by_G₀W₀_from_PBE_in_eV": 9.19, "excess_of_the_least_direct_gap_over_the_band_gap_by_G₀W₀_from_PBE_in_eV": 0}, "notes_on_the_results": {"notes": ["Band gap by G₀W₀: 9.19 eV, direct, at Γ. Other k-points, in another valley or along a flat band, lie so near an edge in energy that whether the gap is direct is too close to tell. Taken at face value, the valence band is 0.04 eV lower at a point near k = (0.11, 0.11, 0) than at Γ. Here k is in the reciprocal axes of the conventional cell.", "In PBE, G₀W₀'s two edge states lie 6.24 eV apart. With bare exact exchange in place of PBE's exchange and correlation they would lie 17.0 eV apart, so screening takes back 7.8 eV. The quasiparticles' weights Z are 0.81 at the top and 0.85 at the bottom.", "Convergence: 64 k-points, with the screening and the empty bands cut off at 100 eV, give an unconverged 8.77 eV. Extrapolating the mesh, from 27 and 64 points, changes that by −0.02 eV. Extrapolating the basis, by runs with harder PAW files and cutoffs of up to 400 eV on a coarser mesh, and by a remainder that is fitted to higher cutoffs in small cells, changes it by +0.44 eV. The numerical error is about ±0.06 eV, mostly from the basis."], "on_the_method": {"caveats": ["The numerical error is about ±0.06 eV, mostly from the basis."], "uncertainty_of_the_calculation": {"band gap": "0.06 eV"}}}, "run_times": {"this_calculation": ["G₀W₀@PBE quasiparticle energies with their ground state, 5 runs (10 atoms): from 6 s (2×2×2 k-mesh, 217 bands, 100 eV screening cutoff) to 98 s (2×2×2 k-mesh, 849 bands, 260 eV screening cutoff) on 4 vCPUs (AMD EPYC), summing to 3.7 min.", "G₀W₀@PBE quasiparticle energies with their ground state (10 atoms, 2×2×2 k-mesh, 1,583 bands, 400 eV screening cutoff): 2.8 min on 16 vCPUs (AMD EPYC).", "r²SCAN single point with band energies (10 atoms, 100 k-points, bands at 14 k-points): 3 s on 4 vCPUs (Intel Xeon).", "Together these used 59 vCPU-minutes."]}}